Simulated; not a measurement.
{"material": "amorphous SiO₂/largely crystalline HfO₂ with an oxide layer of 50% Be and 50% V", "family": "dipole layers between amorphous silica and largely crystalline hafnia", "design": {"dopant": "V", "codopant": "Be", "share": 50}, "added_cations_1e14_per_cm2": {"Be": 3.63, "V": 3.63}, "method": "Learned potentials made this structure. NEP89 quenched the two films, and PET-MAD relaxed them, and then, with every mass set to 25 u, melted the middle of the stack at 5000 K, held it at 3200 K for 4.5 ps, cooled it to 1400 K in 9 ps and then to 100 K, and relaxed it. r²SCAN at 500 eV (PAW, Γ point, dipole correction) then relaxed it for up to 12 steps, towards 0.12 eV/Å. Atoms tagged 0 stayed where the potentials put them, and those tagged 2 moved as one body. The undoped stacks' and crystalline oxides' values were calculated beforehand in the DFT code, with the same PAW files. A threshold shift is the vacuum step of a blank, which is the same stack with a layer of HfO₂, less this stack's.", "check_against_measurements": "This method missed its check: for six elements, differences between mean shifts were 0.32 V off, where 0.25 was allowed and predicting no change gives 0.44. That supports a large change's direction, and not its size. The other quantities are unchecked. No measured shift was compared for Be. No measured shift was compared for V.", "limits": "There is no silicon channel, gate metal or fixed charge, and the layer was put at the interface by hand. The potentials have no explicit long-range electrostatics. PET-MAD's energies favour large dipoles more than r²SCAN's do, so it probably exaggerates differences between layers. The slab's free faces can set its gap. The melt's height is fixed by an assumed volume for each oxide, which the added thickness mostly repeats.", "note": "This is one small glass. Its step scatters from glass to glass by 0.6 to 1.2 V, depending on the layer, so only the mean of many is a prediction. A state's shares are as the DFT code divides it among the atoms, and another division would give other shares.", "zero_of_the_shifts": "The blank only adds HfO₂ to HfO₂, which should shift nothing, yet its vacuum step lies 0.26 ± 0.05 V from that of the stack with no layer, for an unknown cause. So the zero of these shifts is unsure by about that much, and those from the blank were mostly more negative than the measured ones.", "threshold_shift_of_all_cells_V": {"mean": 0.004, "standard_error": 0.084, "cells": 123, "mean_from_the_stack_with_no_layer": 0.261}, "r2SCAN": {"vacuum_step_hafnia_less_silica_eV": -1.088, "slab_gap_eV": 1.988, "highest_filled_state_shares": {"O": 0.94, "Si": 0.0, "Hf": 0.05, "Be": 0.0, "V": 0.01}, "lowest_empty_state_shares": {"O": 0.25, "Si": 0.01, "Hf": 0.01, "Be": 0.0, "V": 0.73}, "threshold_shift_V": -0.496, "largest_force_left_eV_per_angstrom": 0.068, "dopants": {"Be": {"effective_coordination_number": 3.4, "oxygen_bond_angstrom": 1.623, "share_of_its_oxygens_on_Si": 0.09, "share_of_its_oxygens_on_Hf": 0.73}, "V": {"effective_coordination_number": 3.75, "oxygen_bond_angstrom": 1.705, "share_of_its_oxygens_on_Si": 0.07, "share_of_its_oxygens_on_Hf": 0.6}}, "Si_O_Si_bridges": 45, "oxygens_on_one_Si": 6, "O_O_bonds": 0}, "structure_from_the_learned_potentials": {"cell_angstrom": [10.5, 10.5, 29.0], "elements": "O O Si O O O O Si O O O Si O O O Si O Si Si O O O O O O O Si O Si Si O O O Si O O Si O Si O Si O O O O Si O O Si O Si O O O O Si O O Si O O Si Si O O Si Si O Si Si O O O Hf O Hf O Hf Hf Hf Hf Hf O O O O O Hf O O O O O O O Hf O Hf O Hf O Hf O O Hf O Hf O Hf O O O Hf O O O O Hf O O O O O Hf O Hf Hf O O O Hf O Hf O O O O Hf O Hf O O O O O O O O O Be Be Be O V O O O O O V O V V O O Be", "tags": "0111011001111001111101001101100101010000011001100000110001111011000011011112221212222212111212112221222111221211112221221212112112111111222221211111111111111111111111", "positions_angstrom": [[8.967, 6.445, 8.344], [9.752, 0.18, 13.051], [9.922, 0.576, 14.626], [5.023, 6.742, 9.934], [9.405, 0.626, 8.23], [8.795, 6.452, 12.545], [9.332, 4.877, 10.506], [9.169, 3.607, 6.475], [5.308, 5.463, 5.516], [5.36, 3.413, 13.766], [7.891, 8.924, 12.708], [7.663, 7.493, 12.013], [3.734, 7.854, 11.937], [7.286, 8.563, 8.108], [1.901, 3.538, 7.757], [1.433, 0.783, 11.47], [8.418, 0.085, 10.708], [2.045, 4.381, 9.139], [9.6, 10.351, 9.623], [2.953, 9.36, 9.856], [4.008, 9.13, 7.597], [3.639, 4.682, 9.263], [6.119, 5.39, 7.949], [0.86, 5.498, 9.017], [4.593, 10.42, 11.597], [7.264, 1.056, 12.897], [3.455, 10.267, 8.592], [4.402, 5.215, 11.972], [3.356, 9.342, 11.44], [6.698, 5.622, 6.397], [3.082, 10.198, 5.435], [0.446, 0.353, 10.299], [2.336, 0.606, 7.768], [8.282, 10.48, 12.331], [7.866, 4.524, 6.05], [0.821, 2.022, 12.34], [9.377, 0.523, 6.603], [7.292, 7.122, 6.041], [1.704, 3.716, 6.154], [3.676, 7.601, 5.301], [1.979, 0.696, 6.173], [2.054, 9.97, 12.229], [6.178, 6.998, 12.38], [3.804, 6.419, 7.481], [4.608, 0.813, 9.115], [1.43, 3.51, 12.15], [4.879, 2.655, 11.305], [8.884, 2.026, 6.151], [8.414, 7.812, 9.018], [9.402, 3.874, 8.06], [4.685, 5.792, 8.672], [0.396, 0.261, 6.026], [1.615, 3.787, 10.581], [0.592, 3.894, 15.605], [2.661, 4.949, 5.591], [9.754, 5.168, 8.965], [0.123, 4.007, 5.793], [8.28, 3.86, 12.707], [4.404, 3.692, 12.521], [1.738, 6.141, 14.572], [7.724, 7.516, 10.42], [7.172, 8.71, 6.474], [9.254, 4.95, 12.117], [2.705, 1.455, 10.709], [8.358, 9.813, 6.105], [4.127, 9.036, 5.98], [3.829, 6.07, 5.898], [2.122, 2.226, 5.598], [4.825, 6.695, 11.553], [4.319, 1.271, 10.69], [5.762, 9.239, 5.808], [9.692, 8.772, 9.259], [3.627, 1.581, 19.745], [7.567, 0.373, 16.458], [0.959, 0.694, 15.169], [3.798, 9.455, 22.164], [0.296, 5.574, 23.644], [2.045, 1.618, 23.267], [0.443, 8.393, 18.536], [7.293, 4.211, 22.174], [5.817, 5.469, 19.529], [2.046, 6.87, 23.272], [9.036, 5.621, 21.692], [7.298, 8.019, 23.699], [9.034, 0.37, 21.681], [0.296, 8.016, 23.695], [7.198, 8.804, 16.207], [0.295, 4.208, 22.169], [7.318, 9.488, 20.089], [7.55, 6.775, 19.687], [1.564, 10.241, 17.835], [5.548, 8.34, 21.883], [1.716, 2.505, 17.887], [2.045, 5.62, 21.689], [7.51, 1.694, 19.966], [8.914, 7.744, 15.66], [7.293, 2.766, 23.697], [7.295, 9.457, 22.164], [9.042, 3.094, 21.88], [8.9, 0.21, 19.56], [9.045, 8.34, 21.88], [0.294, 9.456, 22.166], [7.29, 0.324, 23.638], [3.724, 9.058, 17.218], [5.462, 3.304, 16.458], [6.289, 10.258, 17.995], [9.041, 1.62, 23.266], [5.544, 3.094, 21.883], [8.921, 3.152, 19.199], [5.547, 5.623, 21.691], [0.247, 4.274, 20.034], [2.474, 8.967, 15.013], [7.315, 2.747, 14.028], [2.825, 3.53, 12.943], [3.797, 0.321, 23.637], [2.047, 3.091, 21.878], [0.296, 2.764, 23.69], [7.132, 8.253, 18.275], [5.543, 0.371, 21.679], [3.796, 8.015, 23.695], [7.362, 4.247, 20.065], [2.046, 8.341, 21.88], [8.942, 4.24, 17.514], [5.547, 6.87, 23.277], [10.4, 6.832, 19.634], [1.788, 1.036, 19.501], [5.543, 1.617, 23.267], [7.165, 4.137, 15.612], [3.774, 4.896, 19.917], [0.287, 0.323, 23.637], [5.596, 0.981, 19.507], [3.961, 9.562, 19.914], [1.776, 5.512, 19.608], [7.974, 6.66, 17.035], [6.06, 4.93, 17.644], [9.618, 5.744, 15.189], [7.292, 5.574, 23.654], [9.044, 6.871, 23.276], [3.792, 2.763, 23.697], [3.796, 4.207, 22.171], [2.042, 0.368, 21.684], [0.355, 9.746, 20.034], [3.795, 5.573, 23.646], [3.493, 3.724, 16.114], [3.452, 0.907, 16.037], [9.061, 9.051, 18.189], [8.698, 1.329, 17.825], [8.941, 1.811, 15.004], [6.305, 1.619, 15.588], [9.72, 4.541, 16.208], [7.533, 5.086, 16.917], [0.455, 5.156, 14.503], [0.38, 7.809, 16.539], [3.816, 8.385, 18.681], [1.789, 5.196, 17.633], [2.32, 7.49, 18.988], [0.31, 4.616, 12.787], [10.37, 1.755, 19.741], [5.248, 7.371, 18.732], [2.253, 10.4, 16.118], [5.585, 2.394, 18.146], [1.27, 7.702, 14.958], [1.932, 3.735, 16.771], [10.468, 8.076, 14.042], [9.212, 9.887, 15.497], [8.967, 6.466, 20.273]]}, "structure_after_r2SCAN": {"cell_angstrom": [10.5, 10.5, 29.0], "elements": "O O Si O O O O Si O O O Si O O O Si O Si Si O O O O O O O Si O Si Si O O O Si O O Si O Si O Si O O O O Si O O Si O Si O O O O Si O O Si O O Si Si O O Si Si O Si Si O O O Hf O Hf O Hf Hf Hf Hf Hf O O O O O Hf O O O O O O O Hf O Hf O Hf O Hf O O Hf O Hf O Hf O O O Hf O O O O Hf O O O O O Hf O Hf Hf O O O Hf O Hf O O O O Hf O Hf O O O O O O O O O Be Be Be O V O O O O O V O V V O O Be", "tags": "0111011001111001111101001101100101010000011001100000110001111011000011011112221212222212111212112221222111221211112221221212112112111111222221211111111111111111111111", "positions_angstrom": [[8.967, 6.445, 8.344], [9.801, 0.067, 12.979], [9.958, 0.4, 14.571], [5.023, 6.733, 9.937], [9.405, 0.626, 8.23], [8.695, 6.301, 12.572], [9.322, 4.852, 10.494], [9.169, 3.607, 6.475], [5.308, 5.463, 5.516], [5.37, 3.313, 13.749], [7.97, 8.805, 12.719], [7.649, 7.405, 12.003], [3.678, 7.792, 11.914], [7.286, 8.563, 8.108], [1.901, 3.538, 7.757], [1.428, 0.734, 11.472], [8.422, -0.006, 10.68], [2.041, 4.378, 9.132], [9.618, 10.325, 9.602], [2.949, 9.344, 9.841], [4.008, 9.13, 7.597], [3.633, 4.689, 9.268], [6.119, 5.39, 7.949], [0.86, 5.498, 9.017], [4.592, 10.359, 11.582], [7.257, 0.888, 12.863], [3.455, 10.267, 8.592], [4.444, 5.164, 11.974], [3.342, 9.296, 11.427], [6.698, 5.622, 6.397], [3.082, 10.198, 5.435], [0.459, 0.332, 10.277], [2.336, 0.606, 7.768], [8.317, 10.358, 12.298], [7.866, 4.524, 6.05], [0.817, 1.976, 12.334], [9.377, 0.523, 6.603], [7.292, 7.122, 6.041], [1.704, 3.716, 6.154], [3.676, 7.601, 5.301], [1.979, 0.696, 6.173], [2.043, 9.916, 12.218], [6.139, 7.016, 12.372], [3.804, 6.419, 7.481], [4.608, 0.813, 9.115], [1.441, 3.45, 12.109], [4.904, 2.609, 11.29], [8.884, 2.026, 6.151], [8.414, 7.812, 9.018], [9.402, 3.874, 8.06], [4.685, 5.792, 8.672], [0.396, 0.261, 6.026], [1.603, 3.724, 10.541], [0.576, 3.67, 15.482], [2.661, 4.949, 5.591], [9.754, 5.168, 8.965], [0.123, 4.007, 5.793], [8.335, 3.682, 12.65], [4.419, 3.635, 12.506], [1.782, 5.934, 14.549], [7.743, 7.474, 10.418], [7.172, 8.71, 6.474], [9.25, 4.841, 12.102], [2.716, 1.417, 10.744], [8.358, 9.813, 6.105], [4.127, 9.036, 5.98], [3.829, 6.07, 5.898], [2.122, 2.226, 5.598], [4.8, 6.662, 11.549], [4.327, 1.226, 10.697], [5.762, 9.239, 5.808], [9.711, 8.751, 9.226], [3.596, 1.335, 19.615], [7.584, 0.194, 16.336], [0.989, 0.532, 15.106], [3.744, 9.262, 22.036], [0.242, 5.381, 23.516], [1.991, 1.425, 23.139], [0.392, 8.203, 18.414], [7.239, 4.018, 22.046], [5.789, 5.278, 19.402], [1.992, 6.678, 23.144], [8.982, 5.428, 21.564], [7.244, 7.826, 23.57], [8.98, 0.177, 21.553], [0.242, 7.824, 23.566], [7.198, 8.628, 16.059], [0.241, 4.015, 22.041], [7.259, 9.308, 19.958], [7.52, 6.589, 19.543], [1.554, 10.023, 17.727], [5.494, 8.148, 21.755], [1.672, 2.253, 17.755], [1.99, 5.427, 21.56], [7.473, 1.506, 19.855], [8.897, 7.544, 15.489], [7.239, 2.573, 23.568], [7.241, 9.264, 22.036], [8.988, 2.902, 21.752], [8.86, 0.025, 19.447], [8.991, 8.148, 21.752], [0.24, 9.263, 22.037], [7.236, 0.131, 23.51], [3.722, 8.891, 17.104], [5.464, 3.136, 16.357], [6.288, 10.081, 17.856], [8.987, 1.427, 23.138], [5.49, 2.901, 21.754], [8.904, 2.963, 19.091], [5.493, 5.43, 21.562], [0.201, 4.09, 19.91], [2.476, 8.775, 14.921], [7.329, 2.588, 13.965], [2.837, 3.48, 12.898], [3.743, 0.128, 23.509], [1.993, 2.898, 21.749], [0.242, 2.571, 23.561], [7.108, 8.07, 18.117], [5.489, 0.178, 21.55], [3.742, 7.822, 23.566], [7.323, 4.064, 19.941], [1.992, 8.148, 21.752], [8.949, 4.084, 17.425], [5.493, 6.677, 23.149], [10.355, 6.647, 19.513], [1.748, 0.828, 19.383], [5.489, 1.424, 23.139], [7.227, 3.947, 15.529], [3.727, 4.721, 19.792], [0.233, 0.13, 23.509], [5.584, 0.785, 19.381], [3.897, 9.306, 19.796], [1.732, 5.324, 19.482], [7.962, 6.485, 16.887], [6.061, 4.755, 17.52], [9.64, 5.548, 15.094], [7.238, 5.381, 23.526], [8.99, 6.678, 23.148], [3.738, 2.57, 23.568], [3.742, 4.014, 22.043], [1.988, 0.175, 21.556], [0.315, 9.546, 19.912], [3.741, 5.38, 23.518], [3.477, 3.51, 16.016], [3.481, 0.715, 15.916], [9.027, 8.893, 18.065], [8.678, 1.171, 17.728], [8.946, 1.614, 14.949], [6.319, 1.461, 15.499], [9.703, 4.331, 16.094], [7.551, 4.904, 16.822], [0.483, 4.981, 14.449], [0.341, 7.609, 16.423], [3.783, 8.162, 18.542], [1.747, 4.942, 17.52], [2.276, 7.276, 18.806], [0.32, 4.554, 12.738], [10.336, 1.559, 19.655], [5.224, 7.172, 18.574], [2.288, 10.2, 16.033], [5.546, 2.221, 18.04], [1.282, 7.501, 14.876], [1.911, 3.492, 16.651], [10.514, 7.857, 13.903], [9.252, 9.686, 15.399], [8.923, 6.259, 20.143]]}, "run_times": ["melt and quench of 2 cells with the learned potential PET-MAD, 64 runs (166 atoms): 1,975 to 5,824 s each on 4 vCPUs (AMD EPYC, Intel Xeon).", "r²SCAN relaxation, 127 runs (166 atoms): 112 to 1,187 s each on 16 vCPUs (AMD EPYC, Intel Xeon).", "HSE06 single point, 4 runs (166 atoms): 580 to 856 s each on 16 vCPUs (AMD EPYC, Intel Xeon)."]}